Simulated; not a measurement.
{"formula": "Rb2Pt3S4", "space_group": "Fmmm", "property": "point defect", "of": {"defect": "Pt vacancy", "site": ["Pt", "8e", 0.25, 0.25, 0]}, "method": {"name": "r²SCAN+rVV10 supercell at one k-point, searched from several starting structures in PBEsol, corrected for its size, and set against HSE06's band edges", "program": "VASP 6.6.1, with our DFT code for the band edges and the permittivity, and pydefect 0.10.1 for the correction"}, "notes": ["Charges from +2 to −2 were calculated, in a supercell of 54 atoms whose images lie 10.9 Å apart. There, at one mean-value k-point, away from Γ, VASP relaxed 28 defect structures with PBEsol, and then, with r²SCAN+rVV10, the best at each charge that the defect held. A relaxation stops, often at its first step in the second functional, once it is predicted to gain under 4 meV more in the first or 8 meV in the second, and that gain is counted. One that runs out of steps may have up to 50 meV left. The size correction (after Kumagai and Oba) uses a static permittivity of 6.9 to 10.1 by axis. Of two sites it is on the one that is lowest at a charge of −2, by 0.51 eV in PBEsol. Its other charges were started only there, and on another site its levels may differ.", "The remaining notes are on the crystal's structure and ground state.", "The gap in r²SCAN+rVV10 is typically 20 to 30% too narrow, by our tests."], "caution": "Some of these results are doubtful; see the notes after them.", "structure": {"cell": {"a": 6.344, "b": 10.894, "c": 12.715}, "sites": [["Rb", "8i", 0, 0, 0.3479], ["Pt", "4a", 0, 0, 0], ["Pt", "8e", 0.25, 0.25, 0], ["S", "16m", 0, 0.1671, 0.1172]], "relaxed_in": "r²SCAN+rVV10", "starting_structure": "a measured one from the Crystallography Open Database"}, "values": {"host_band_gap_eV": 2.37, "stable_charges": [1, 0, -1, -2], "further_charges_may_be_stable": true, "transition_levels": [{"charges": "+1/0", "above_valence_band_eV": null, "below_conduction_band_eV": null}, {"charges": "0/-1", "above_valence_band_eV": null, "below_conduction_band_eV": null}, {"charges": "-1/-2", "above_valence_band_eV": 1.25, "below_conduction_band_eV": 1.12}], "formation_energy_with_fermi_level_at_valence_band_top_eV": {"+2": 1.69, "+1": null, "0": null, "-1": 2.35, "-2": 3.6}, "formation_energy_with_fermi_level_in_mid_gap_eV": 1.17, "growth_for_these_energies": {"favours_the_defect": "most", "chemical_potentials_from_elements_at_0_K_eV": {"Pt": -0.15}, "in_equilibrium_with": ["the phases into which the crystal would decompose, in its place", "solid PtS from the Materials Project", "solid Rb₂PtS₂ from the Materials Project", "solid RbPt₂S₃ (structure by analogy)"]}, "opposite_growth": {"chemical_potentials_from_elements_at_0_K_eV": {"Pt": 0.0}, "in_equilibrium_with": ["the phases into which the crystal would decompose, in its place", "elemental Pt"], "adds_to_formation_energy_eV": 0.15}, "unpaired_electrons": {"+1": 1, "0": 2, "-1": 1, "-2": 0}}, "ground_state": {"method": "r²SCAN+rVV10", "program": "our DFT code", "energy_above_hull_meV_per_atom": 16, "magnetic_order": "none"}, "notes_on_the_results": {"notes": ["Aligned by the mean electrostatic potential, HSE06's valence-band top lies 0.49 eV below r²SCAN+rVV10's, and its conduction-band bottom 0.35 eV above r²SCAN+rVV10's, whose gap is 1.53 eV with the supercell's settings. These values leave out spin–orbit coupling, which narrows the ground state's gap by 0.02 eV. Unless it is said below, a deep level stays put while those edges move, so its depth changes by that edge's shift.", "It isn't clear whether one of its orbitals shifts with a band edge from r²SCAN to HSE06, which leaves its donor level and its acceptor level unsettled.", "At a charge of −2, its 4 nearest S (at first 2.36 Å away) move about 0.25 Å outwards. At a charge of −1, with one unpaired electron, its 4 nearest S (at first 2.36 Å away) move about 0.25 Å outwards. At a charge of 0, with two unpaired electrons and 56% of the atoms' spin on six Pt, its 4 nearest S (at first 2.36 Å away) move about 0.3 Å outwards. At a charge of +1, with one unpaired electron and 63% of the atoms' spin on four S, its 4 nearest S (at first 2.36 Å away) move about 0.15 Å inwards.", "At a charge of +2 it or the atoms near it can rearrange, but the best such structure that was found misses being stable by 0.07 eV where it comes nearest: its 4 nearest S (at first 2.36 Å away) move about 0.45 Å inwards, and 4 atoms have between them formed 2 S–S bonds of 2.29 Å.", "These energies put the crystal 16 meV per atom above its competing phases of other formulas, which is within the functional's error, so it is taken as level with them, which narrows the chemical potentials' range or fixes them.", "The following capture's numbers are only for information, and aren't settled, since its level may in truth be shallow. At a charge of −2 the defect can capture a hole from the valence-band top, which frees 1.25 eV. The atoms then move, by 2.3 amu^½ Å in mass-weighted distance, and give 0.16 eV to phonons, so the emission peaks at 1.09 eV. Of that relaxation, 0.10 eV is the correction for the cell's size, mostly for the ions' polarisation beyond it. The motion and its forces are only those within the cell. They relax too little within the cell for the phonons' energy to be told from noise, but by a classical estimate the band is 0.21 eV wide at half its height at 300 K. As it came, that energy is 19 meV, for a Huang–Rhys factor of 8.2, which is only for information. The two states' parabolas cross 1.9 eV up, which is the classical barrier to capture without light. Any error in HSE06's gap passes into these energies.", "At a charge of 0 or above, the vacancy's holes can bond the anions around it in many ways. So further starting structures brought those anions together, or moved one towards the empty site. The most promising new structures, if any, were also relaxed in r²SCAN+rVV10, and count where it finds them clearly lower. A still lower one isn't ruled out. This method has missed carriers that trap themselves on low-spin Co in its oxides, so it may miss one on Pt here, and a level near a band edge may in truth be deeper.", "These numbers aren't settled, and are only for information. With the Fermi level at the valence-band top, the formation energy came out at 1.63 eV at a charge of +1 and 1.73 eV at 0. Counted from the valence-band top, the runs put the level (+1/0) at 0.11 eV and the level (0/−1) at 0.62 eV.", "With the Fermi level less than 0.57 eV below the conduction-band bottom its energy is below zero, so it would form until it had pushed the Fermi level back.", "The depth of the level (−1/−2) is nearly all the valence-band top's move to HSE06's and the size correction, so it may in truth be shallow. Each charge's spin was chosen at a k-point that splits degenerate levels, and in PBEsol unless another came close there, so a higher one may be the true one.", "Another form of this crystal is 1 meV per atom lower, so this one may be unstable to a distortion that this supercell can't hold."], "on_the_method": {"known_error": "This sort of defect wasn't checked systematically, but donors' levels deeper than 0.1 eV were 0.4 eV from measured ones on average, and anion vacancies' 0.6 eV; formation energies were 0.5 eV off for Schottky and Frenkel pairs, nearly all in halides, and a like calculation of neutral oxygen vacancies was 0.8 eV off."}}, "run_times": {"this_property": ["Our DFT code, r²SCAN single point, 2 runs (9 atoms): 6 s (45 k-points) and 10 s (180 k-points) on 4 vCPUs (AMD EPYC).", "Our DFT code, r²SCAN single point with band energies, 3 runs (9 atoms, 45 k-points): from 6 s (bands at 15 k-points) to 13 s (bands at 60 k-points) on 4 vCPUs (AMD EPYC), summing to 27 s.", "Our DFT code, HSE06 single point with band energies (9 atoms, 45 k-points, bands at 6 k-points): 73 s on 16 vCPUs (Intel Xeon).", "Our DFT code, r²SCAN single point with band energies (9 atoms, 5×5×5 k-mesh, bands at 4 k-points): 12 s on 4 vCPUs (Intel Xeon).", "Our DFT code, r²SCAN DFPT Γ-point phonons, permittivity and Born charges with their ground state (9 atoms, 105 k-points, further k-points of its own for the field's response): 27 s on 16 vCPUs (AMD EPYC).", "pydefect, finite-size charge corrections, 35 runs: 1 to 4 s each on 4 vCPUs, summing to 77 s.", "Its runs, timed or not, include those on the perfect crystal, and any on an element, but not those behind its hull of competing phases."]}}